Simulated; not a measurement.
{"property": "capture of carriers at a defect's level", "host": "4H-SiC", "formula": "SiC", "space_group": "P6_3mc", "defect": "Sc on a site of Si next to an interstitial C", "symbol": "Sc_Si–C_i", "level": "(+3/+2)", "lies_on": "the quasi-cubic site of Si", "series": ["Capture at the levels of Sc_Si–C_i in 4H-SiC", "Capture at the (+3/+2) level of Sc_Si in 4H-SiC, alone and with a neighbouring defect", "Capture at the (+3/+2) level of C_i in 4H-SiC, alone and with a neighbouring defect"], "method": "Every value is calculated by DFT, and not measured, in our plane-wave PAW DFT code. Each is under its method's name: the screened hybrid HSE06; DD-r²SCAN, which is r²SCAN with a share of 1/ε∞ = 0.151 of unscreened exact exchange; the middle-range hybrid HISS; or plain r²SCAN, whose gap is too narrow. The cell has 160 sites, on r²SCAN's lattice, with a shifted 2×2×2 k-mesh and smooth cutoffs centred on 390 eV (HSE06, DD-r²SCAN, HISS and r²SCAN). Each charge's start came from a search of many sites, shapes and spins in r²SCAN and HSE06, on an earlier build. HSE06 relaxed those starts. To find two states that a downhill path joins, one charge's structure is then given the other charge and relaxed. Each method relaxed both states at those spins, and followed each along the line through the minima, with closed shells kept unpolarised. Lower electronic states were searched for at both minima's structures, and not at the other points. The points take a looser SCF tolerance than the default, which moved a test's energy by under 0.2 meV. Where the carrier leaves its orbital on the defect, the difference of the two curves is extended as a straight line. Levels have Kumagai and Oba's correction (Phys. Rev. B 89, 195205), and count from that method's own band edges. The ions beyond the cell are added, as a second vibration that a point charge displaces, to the relaxation energies, Huang–Rhys factors, light, barriers and cross-sections. Cross-sections follow Alkauskas, Yan and Van de Walle (Phys. Rev. B 90, 075202), on each method's anharmonic curves. All take HSE06's electron–phonon coupling with the bands within 26 meV of the edge, uncorrected for the cell's charge, and a point charge's Sommerfeld factor at HSE06's harmonic mean mass. That analysis is by our own code. There is no spin–orbit coupling, dispersion term, vibrational entropy or narrowing of the gap by vibrations.", "lab_check": {"result": "This kind missed most of the marks that were set before it was compared with measurements. Only its levels passed. The figures are HSE06's, mostly for Si, Ge and GaN, and no gate oxide or silicon nitride was checked.", "levels": "Passed in HSE06 and DD-r²SCAN, and missed in the other two. 55 of 57 were found, and missed by 0.13 eV on average (10% of the gap), and by up to 0.67. DD-r²SCAN's missed by 0.13, HISS's by 0.18 and r²SCAN's by 0.28. Differences within a host missed by 0.14 eV, which is 90% of their mean size, though those over 0.2 eV had the right sign in 93% of pairs. The only three in oxides (Ga₂O₃ and ZnO) were all about 0.4 eV too shallow (34 to 71% of their depth). HSE06's gaps of GaN and AlN are 8% too narrow, and the other hybrids' 5 to 16% too wide. Oxides' gaps may be further off.", "relaxation_energies": "Missed. 20 were too large by 0.17 eV on average (53% of the measured mean), as an offset and not a factor, and the other hybrids' were larger still. In GaN about 0.07 eV of that comes from how the measured ones are defined. Changes within a host were good to 28%, and those over 0.1 eV had the right sign in 96% of pairs. Ten phonon energies were 37% too low, largely as they leave out the ions beyond the cell.", "light": "Missed. All 16 energies were too low, by 0.45 eV on average (17%; DD-r²SCAN's missed by 12% and HISS's by 11%) and by up to 1.3 in ZnO, though changes over 0.2 eV within a host all had the right sign. Ten widths in GaN were within 11% on average, but their order was unreliable.", "cross_sections": "Missed badly. 30 of 44 got a value. The 16 that release under three times their relaxation energy were off by a median factor of 10, and by up to 10⁵. The other 14 were off by a median factor of about 6,000, and by up to 10¹⁰ or more, nearly all too low, as were all 7 at attractive centres.", "barriers": "Missed. The cross-sections' own had a value for only 11, which missed by 0.02 eV on average, or as much as their size. Of the 16 classical barriers on the curves, 8 were under 0.1 eV, and the rest were 0.12 to 2.3 eV. So a high barrier or a small cross-section here doesn't show that the real capture is slow."}, "known_error": "A random sample, of 69 levels of 25 defects, was repeated in HSE06 in a cell about twice as large, at one k-point. In gaps over 2 eV the levels moved by 0.3% of the gap on average, the relaxation energies by 1.5% of their mean and the barriers by 5% of theirs. In narrower gaps those were 1.3%, 7% and 27%, the last mostly in a few cases. Cross-sections typically moved under twofold, but at worst by over 10⁵ (in Ge). By the later, fuller set of those repeats, about one in nine distances between the minima, and one in seven Huang–Rhys factors, moved by 10% or more. Searching 26 crossings in all coordinates changed their barriers by about 20% of their mean, and lowered 5 by over 0.1 eV. In a small cell, VASP's HSE06 repeated 172 sums of the two relaxation energies to 0.3% of their mean in the wider gaps, and to 0.5% in the narrower. In one more it ended in another electronic state, and was 55% higher. A barrier that rests on an extended curve is rough. Searching 61 defects again, with three times the random moves, found a lower state at 7 of their 183 stable charges (4%).", "definitions": "Q is the mass-weighted distance along the straight line from the higher charge's minimum (x = 0) to the lower's (x = 1). A charge's relaxation energy is its energy at the other's structure above its own minimum. Its phonon energy is from the cell's curvature along Q about that minimum, and its Huang–Rhys factor counts the phonons in its relaxation. A barrier on the curves is the least classical energy at which the two states meet, with the carrier at its band's edge. Tunnelling or a crossing off the line can make a real activation energy far lower, and a repulsive centre's field adds to it. Marcus's is (released − λ)²/4λ, for the mean relaxation energy λ, where the two are within twofold. A capture is inverted if it releases more than the final charge's relaxation energy. Light's energies are vertical ones, between the level and that band's edge. They're given where they lie in the gap and both charges keep the carrier on the defect, and don't show that it glows. A width is at half height, for a Gaussian. It takes one vibration along the line for all those in the cell, and so is narrower than they would give wherever soft and stiff ones both take part. A cross-section is for direct capture by many phonons alone, into one final structure, and is the coefficient over √(3kT/m), with the density-of-states mass. It leaves out capture through excited or hydrogen-like states, other vibrations, Auger capture and light, so a real one can be far larger. The carrier is taken to be in its band, though many oxides trap holes by themselves. A host's atom between the sites, with an empty site beside it, has sometimes just swung aside by about 1 Å, with its bonds whole. A small v is a vacancy.", "notes_with_values_in_HSE06_unless_they_name_another_method": ["Some of these results are doubtful; see the notes after them."], "band_gap_eV": {"HSE06": 3.14, "DD-r²SCAN": 3.5, "HISS": 3.68, "r²SCAN": 2.61}, "level_above_valence_band_eV": {"HSE06": 0.28, "DD-r²SCAN": 0.35, "HISS": 0.49, "r²SCAN": -0.08}, "distance_between_the_minima_u½Å": {"HSE06": 0.89, "DD-r²SCAN": 0.9, "HISS": 1.01, "r²SCAN": 0.83}, "longest_move_of_an_atom_Å": {"HSE06": 0.08, "DD-r²SCAN": 0.09, "HISS": 0.09, "r²SCAN": 0.08}, "part_of_each_relaxation_energy_from_ions_beyond_the_cell_eV": 0.09, "states": [{"charge": 3, "net_spin_μB": 0, "structure_in_HSE06": "One Sc lies on a 4-fold site of Si, with 5 C at 2.09 to 2.94 Å. One C lies between the sites, with 3 C at 1.42 to 1.48 Å and 3 Si at 2.10 to 2.20 Å. Those two atoms are 3.64 Å apart.", "relaxation_energy_eV": {"HSE06": 0.51, "DD-r²SCAN": 0.52, "HISS": 0.6, "r²SCAN": 0.43}, "phonon_energy_meV": {"HSE06": 67, "DD-r²SCAN": 68, "HISS": 65, "r²SCAN": 67}, "Huang_Rhys_factor": {"HSE06": 7.0, "DD-r²SCAN": 7.1, "HISS": 8.5, "r²SCAN": 5.8}}, {"charge": 2, "net_spin_μB": 1, "structure_in_HSE06": "One Sc lies on a 4-fold site of Si, with 5 C at 2.09 to 2.94 Å. One C lies between the sites, with 3 C at 1.46 to 1.56 Å and 3 Si at 2.06 to 2.21 Å. Those two atoms are 3.66 Å apart.", "relaxation_energy_eV": {"HSE06": 0.51, "DD-r²SCAN": 0.53, "HISS": 0.6, "r²SCAN": 0.45}, "phonon_energy_meV": {"HSE06": 68, "DD-r²SCAN": 68, "HISS": 66, "r²SCAN": 68}, "Huang_Rhys_factor": {"HSE06": 7.0, "DD-r²SCAN": 7.1, "HISS": 8.5, "r²SCAN": 6.1}}], "electron_capture": {"reaction": "Sc_Si–C_i(+3) + e⁻ → Sc_Si–C_i(+2)", "centre": "attractive", "energy_released_eV": {"HSE06": 2.86, "DD-r²SCAN": 3.15, "HISS": 3.19, "r²SCAN": 2.69}, "barrier_rests_on_an_extended_curve_in": "HSE06, DD-r²SCAN, HISS and r²SCAN", "barrier_on_the_curves_eV": {"HSE06": "over 2.5", "DD-r²SCAN": "over 2.5", "HISS": "over 2.5", "r²SCAN": "over 2.5"}, "Marcus's_barrier_eV": {"HSE06": "over 2.5", "DD-r²SCAN": "over 2.5", "HISS": "over 2.5", "r²SCAN": "over 2.5"}, "emitted_light_eV": {"HSE06": 2.35, "DD-r²SCAN": 2.62, "HISS": 2.59, "r²SCAN": 2.23}, "its_width_at_0_K_eV": {"HSE06": 0.46, "DD-r²SCAN": 0.47, "HISS": 0.48, "r²SCAN": 0.44}, "doubts_on_the_cross_section": "In HSE06 the capture releases over three times its relaxation energy, where one vibration gives far too little, and other routes usually take over. An attractive centre often captures much faster through its hydrogen-like states.", "direct_multiphonon_cross_section_at_300_K_cm²": {"HSE06": "under 1e-24", "DD-r²SCAN": "under 1e-24", "HISS": "under 1e-24", "r²SCAN": "under 1e-24"}, "in_HSE06": {"coupling_eV_per_u½Å": 0.04, "coupling_taken_at": "Sc_Si–C_i(+2)", "Sommerfeld_factor_at_300_K": 28.0}}, "hole_capture": {"reaction": "Sc_Si–C_i(+2) + h⁺ → Sc_Si–C_i(+3)", "centre": "repulsive", "energy_released_eV": {"HSE06": 0.28, "DD-r²SCAN": 0.35, "HISS": 0.49, "r²SCAN": -0.08}, "barrier_on_the_curves_eV": {"HSE06": 0.03, "DD-r²SCAN": 0.01, "HISS": 0.0}, "Marcus's_barrier_eV": {"HSE06": 0.03, "DD-r²SCAN": 0.01, "HISS": 0.0, "r²SCAN": 0.16}, "absorbed_light_that_frees_the_carrier_eV": {"HSE06": 0.79, "DD-r²SCAN": 0.88, "HISS": 1.09, "r²SCAN": 0.37}, "doubts_on_the_cross_section": "A point charge overstates the repulsion of so heavy or weakly screened a carrier.", "direct_multiphonon_cross_section_at_300_K_cm²": {"HSE06": 1.1e-20, "DD-r²SCAN": 1.7e-20, "HISS": 2.7e-20, "r²SCAN": 4.2e-23}, "its_range_among_the_hybrids_in_decades": 0.4, "in_HSE06": {"coupling_eV_per_u½Å": 0.022, "coupling_taken_at": "Sc_Si–C_i(+3)", "Sommerfeld_factor_at_300_K": 2.2e-05, "coefficient_at_300_K_cm³_per_s": 1e-13, "cross_section_cm²": {"150 K": 4.3e-22, "450 K": 4.7e-20}, "its_activation_energy_near_300_K_eV": 0.1}}, "agreement_between_methods": {"the_level_lies": {"in the gap's lower half": "HSE06, DD-r²SCAN and HISS", "outside the gap": "r²SCAN"}, "the_lower_barrier_on_the_curves_is": {"the hole's": "HSE06, DD-r²SCAN, HISS and r²SCAN"}, "the_electron's_capture_is": {"inverted": "HSE06, DD-r²SCAN, HISS and r²SCAN"}, "the_hole's_capture_is": {"not inverted": "HSE06, DD-r²SCAN, HISS and r²SCAN"}, "range_of_λ_among_the_hybrids_as_percent_of_its_mean": 16}, "atoms_in_HSE06": {"orbital_that_takes_the_carrier": "By Löwdin's projections at x = 0.5 and one k-point, which can make like atoms differ, it has 36% on C1 (mostly p), 7% on C3 (mostly p), 7% on C2 (mostly p) and 7% on C4 (mostly p), and 5% on the half of the atoms that is furthest from the defect.", "bonds_and_near_distances_that_change_most_Å_from_+3_to_+2": ["Si7–C3 2.238 → 2.102", "C4–Si6 2.236 → 2.102", "C3–C1 1.482 → 1.555", "C4–C1 1.484 → 1.555", "Si4–C3 2.014 → 1.949", "Si5–C4 2.014 → 1.950"], "columns": "atom | place at x = 0, in Å from the defect's middle | move to x = 1, in Å | moments at x = 0 and 1, in μB | Bader charges likewise", "nearest_atoms": ["C1 | -1.55 -0.90 -0.31 | -0.02 -0.01 -0.06 | 0.00 0.32 | -0.14 -0.28", "Sc1 | 1.55 0.90 0.31 | -0.01 -0.01 -0.01 | 0.00 0.03 | 1.81 1.81", "C2 | -0.32 -0.19 -0.28 | 0.01 0.01 0.01 | 0.00 0.07 | -1.88 -2.02", "C3 | -1.49 -2.38 -0.21 | 0.01 -0.08 -0.02 | 0.00 0.07 | -1.95 -2.14", "C4 | -2.80 -0.10 -0.21 | -0.06 0.05 -0.02 | 0.00 0.07 | -1.95 -2.14", "C5 | 3.34 -0.04 -0.23 | 0.00 0.00 0.00 | 0.00 0.00 | -2.73 -2.74", "C6 | 1.64 2.91 -0.23 | 0.00 0.00 0.00 | 0.00 0.00 | -2.74 -2.74", "Si1 | -3.19 -1.84 0.59 | 0.04 0.02 -0.01 | 0.00 0.02 | 2.86 2.86", "C7 | 1.64 0.94 2.45 | 0.00 0.00 0.00 | 0.00 0.00 | -2.74 -2.75", "Si2 | -1.48 1.13 0.55 | 0.00 -0.03 0.00 | 0.00 0.02 | 2.83 2.84", "Si3 | 0.24 -1.85 0.55 | -0.03 0.01 0.00 | 0.00 0.02 | 2.83 2.84", "Si4 | -1.45 -2.62 -2.21 | 0.00 -0.01 0.04 | 0.00 0.05 | 2.83 2.85", "Si5 | -2.99 0.05 -2.21 | -0.01 0.00 0.04 | 0.00 0.05 | 2.83 2.85", "Si6 | -4.62 0.99 0.50 | 0.06 -0.04 -0.01 | 0.00 0.02 | 2.78 2.80", "Si7 | -1.44 -4.50 0.50 | 0.00 0.07 -0.01 | 0.00 0.02 | 2.78 2.81"]}, "curves_in_HSE06": {"columns": "x | Q in u½Å | the cell's energy in eV above its own minimum, of Sc_Si–C_i(+3) | of Sc_Si–C_i(+2). Brackets mark a point that the curve leaves out, as one charge's electrons are changing their state there or before it, and a dash one that wasn't obtained.", "points": ["-2.35 | -2.10 | 2.612 | (4.457)", "-1.75 | -1.56 | 1.410 | 3.093", "-1.16 | -1.04 | 0.608 | 1.929", "-0.57 | -0.51 | 0.145 | 1.031", "0.00 | 0.00 | 0.000 | 0.423", "0.25 | 0.22 | 0.027 | 0.240", "0.50 | 0.45 | 0.107 | 0.107", "0.75 | 0.67 | 0.238 | 0.027", "1.00 | 0.89 | 0.419 | 0.000", "1.57 | 1.40 | 1.008 | 0.145", "2.15 | 1.93 | (1.824) | 0.610", "2.73 | 2.45 | (2.729) | 1.411", "3.33 | 2.98 | (3.729) | 2.607"]}, "host_crystal": {"primitive_cell_Å": ["3.0779 0.0000 0.0000", "-1.5390 2.6655 0.0000", "0.0000 0.0000 10.0772"], "supercell_matrix": [[0, 4, 0], [2, -1, -1], [-5, -2, 0]], "nearest_image_Å": 12.3, "means_over_directions_in_r²SCAN": {"optical_permittivity": 6.64, "static_permittivity": 10.0, "mean_longitudinal_optical_phonon_meV": 121}, "masses_of_one_band_and_valley_in_HSE06": {"electron": {"density_of_states": 0.35, "harmonic_mean": 0.34}, "hole": {"density_of_states": 1.6, "harmonic_mean": 0.68}}}, "notes_on_the_results": {"notes_with_values_in_HSE06_unless_they_name_another_method": ["The search for starts, in HSE06 or r²SCAN, met a state well under its own lowest Sc_Si–C_i(+3), at this charge or another, in which the host had rearranged further or another defect had formed. That state wasn't taken as a start.", "Sc_Si–C_i(+2) is never the lowest charge (a negative U), by at least 0.20 eV: +3 and +1 are equal at 0.08 eV from the valence band's edge.", "In HSE06, DD-r²SCAN, HISS and r²SCAN the charge correction of Sc_Si–C_i(+3) is large or fits poorly, so the level is less sure.", "In r²SCAN the level lies outside the gap, so one of the two charges would give up its carrier to a band."]}, "run_times": ["HSE06 relaxation and search for lower electronic states in our DFT code, 3 runs (161 atoms): 22 to 26 s each on one H100.", "HSE06 in our DFT code: both charges' relaxations, the points of both curves, and the searches for lower electronic states (161 atoms): 215 s on one H100.", "HSE06 relaxation of the perfect supercell, and band edges in the primitive cell, in our DFT code (160 atoms): 12 s on one H200.", "HSE06 electron–phonon couplings with the band edges in our DFT code (161 atoms): 108 s on one H100.", "DD-r²SCAN in our DFT code: both charges' relaxations, the points of both curves, and the searches for lower electronic states (161 atoms): 202 s on one H100.", "DD-r²SCAN relaxation of the perfect supercell, and band edges in the primitive cell, in our DFT code (160 atoms): 15 s on one H100.", "HISS in our DFT code: both charges' relaxations, the points of both curves, and the searches for lower electronic states (161 atoms): 260 s on one H100.", "HISS relaxation of the perfect supercell, and band edges in the primitive cell, in our DFT code (160 atoms): 33 s on one H200.", "r²SCAN in our DFT code: both charges' relaxations, the points of both curves, and the searches for lower electronic states (161 atoms): 859 s on 32 vCPUs (AMD EPYC 9755).", "r²SCAN relaxation of the perfect supercell, and band edges in the primitive cell, in our DFT code (160 atoms): 17 s on 32 vCPUs (AMD EPYC)."]}